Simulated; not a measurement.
{"formula": "Ba5Ge2As", "space_group": "I4/mcm", "property": "relaxed structure and formation energy", "method": {"name": "r²SCAN", "program": "dft", "known_error": "On alloys and other crystals with few anions or none in our tests, it missed measured formation enthalpies by 0.05 eV per atom and volumes by 1.5% on average. Its competing phases and elements may have used any of our builds. Put on one zero, their energies agreed within 0.13 meV per atom in nine of ten, but about one magnetic run in fifty ended in another state."}, "notes": ["A learned potential took the relaxation's first steps, and DFT finished it. No distortion of lower symmetry was looked for, except any that an order of spins or orbitals brings, so the crystal may be unstable against one.", "A label such as Ba1 counts that element's sites, in the structure's order.", "The formation energy is relative to bcc Ba, diamond Ge and black As (not its usual form).", "Our list of phases has no other structure of this formula, so none was compared.", "Its gap is called direct or indirect in the zone of the magnetic cell, which is twice as large as the crystal's primitive cell and folds its bands.", "r²SCAN can choose the wrong magnetic order, or give one to a crystal that really has none."], "values": {"formation_energy_eV_per_atom": -0.836, "energy_above_hull_meV_per_atom": 34, "cohesive_energy_eV_per_atom": 3.44, "band_gap_eV": 0.12, "gap_is_direct": true, "least_direct_gap_eV": 0.12, "density_g_per_cm3": 5.05, "volume_Å3_per_atom": 37.28, "magnetic_order": "antiferromagnetic", "kind_of_order_is_decided_in_this_method": true, "net_moment_μB_per_formula_unit": 0.0, "dimensions_of_bonding": 3, "is_polar": false, "nearest_neighbours_Å": {"Ge–Ge": 2.66, "Ba–Ge": 3.42, "Ba–As": 3.61}, "neighbours": {"Ba1": "4 Ge at 3.52 Å, 8 Ba at 3.93 Å and 2 As at 3.96 Å", "Ba2": "3 Ge (2 at 3.42 and 1 at 3.50 Å), 2 As at 3.61 Å and 4 Ba (1 at 3.81, 2 at 3.93 and 1 at 4.32 Å)", "Ge": "1 Ge at 2.66 Å and 8 Ba (4 at 3.42, 2 at 3.50 and 2 at 3.52 Å)", "As": "10 Ba (8 at 3.61 and 2 at 3.96 Å)"}, "lowest_mixture_of_other_formulas": [{"formula": "Ba2Ge", "space_group": "Pnma", "share_of_atoms": 0.548, "formation_energy_eV_per_atom": -0.64, "structure_is_from": "the Materials Project"}, {"formula": "Ba20As13", "space_group": "Fdd2", "share_of_atoms": 0.317, "formation_energy_eV_per_atom": -1.331, "structure_is_from": "the Materials Project"}, {"formula": "BaGe", "space_group": "Cmcm", "share_of_atoms": 0.135, "formation_energy_eV_per_atom": -0.719, "structure_is_from": "the Materials Project"}], "energy_above_that_mixture_meV_per_atom": 34}, "structure": {"cell": {"a": 8.676, "c": 15.848}, "sites": [["Ba", "4c", 0, 0, 0], ["Ba", "16l", 0.1761, 0.6761, 0.1444], ["Ge", "8h", 0.3915, 0.8915, 0], ["As", "4a", 0, 0, 0.25]], "relaxed_in": "r²SCAN", "before_relaxation": {"source": "a calculated one from the Alexandria database", "space_group": "I4/mcm", "cell": {"a": 8.696, "c": 16.065}, "sites": [["Ba", "4c", 0, 0, 0], ["Ba", "16l", 0.176, 0.676, 0.1447], ["Ge", "8h", 0.391, 0.891, 0], ["As", "4a", 0, 0, 0.25]]}}, "notes_on_the_results": {"notes": ["The hull is built from a list of measured and predicted phases of these elements, in the same method. Most of those were relaxed by a learned potential and then loosely by DFT, which in a few left the potential's cell as it was. Unlike the crystal, the competing phases and elements weren't searched for opposed orders of spins that no one atom holds, which could lower some of them.", "The relaxed crystal is itself among the listed phases, one from Alexandria.", "Each spin is spread over several atoms or lies between them. The spin density's absolute value adds up to 0.95 μB per formula unit, and the moments within atomic spheres, without their signs, to 0.22. The state that counts as parallel spins has a net moment of 1.00 μB per formula unit."]}, "run_times": {"relaxation_and_ground_state": ["The learned potential PET-MAD, first guess at the structure, which DFT may not use (16 atoms): 10 s on 4 vCPUs (Intel Xeon).", "r²SCAN single point, 8 runs (16 atoms): from 14 s (32 k-points, light settings) to 41 s (32 k-points, spin-polarised, light settings) on 4 vCPUs (AMD EPYC), summing to 3.5 min.", "r²SCAN single point, 4 runs (spin-polarised, light settings): from 13 s to 20 s (both of those: 32 atoms, 16 k-points) on 16 vCPUs (AMD EPYC), summing to 64 s.", "r²SCAN relaxation, 5 runs (16 atoms): from 8 s (32 k-points, 5 steps) to 29 s (75 k-points, spin-polarised, 5 steps) on 16 vCPUs (AMD EPYC), summing to 75 s.", "r²SCAN single point, 20 runs (spin-polarised): from 23 s (16 atoms, 16 k-points, light settings) to 8.3 min (32 atoms, 64 k-points) on 4 vCPUs (Intel Xeon), summing to 40 min.", "r²SCAN single point (32 atoms, 64 k-points, spin-polarised): 86 s on 16 vCPUs (Intel Xeon).", "r²SCAN relaxation (32 atoms, 36 k-points, spin-polarised, 3 steps): 4.5 min on 4 vCPUs (Intel Xeon).", "r²SCAN single point with band energies (32 atoms, 36 k-points, bands at 30 k-points, spin-polarised): 67 s on 16 vCPUs (Intel Xeon).", "r²SCAN single point with band energies, 4 runs (32 atoms, 36 k-points, spin-polarised): from 2.4 min (bands at 9 k-points) to 4.6 min (bands at 6 k-points) on 4 vCPUs (Intel Xeon), summing to 12 min.", "Together these used 5.3 vCPU-hours."]}}